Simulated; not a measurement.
{"formula": "LiCeNi4", "space_group": "F-43m", "property": "orbital make-up of the electronic states", "method": {"name": "r²SCAN, with Löwdin's projections of the states", "program": "our DFT code", "known_error": "In our tests on 61 crystals, our DFT code and VASP agreed within 0.05 eV on a centre and 1 point on a share nine times in ten, but another choice of orbitals often changes a share by 10 to 60% of itself, and typically moves a centre by 0.1 eV, or by 0.3 for an early metal's d and 0.7 for a metal's p."}, "notes": ["Our DFT code projects the states on free atoms' orbitals, made orthogonal by Löwdin's method, and our own script averages over energy, so counts and shares are approximate.", "A shell's centre is the mean energy of the middle 80% of its filled states, over all its element's atoms, and its marks are the means around their 10% and 90% points. Its count includes its share of the bonds, so a formally empty shell has one too.", "Energies are from the Fermi level, and states are counted down to −12 eV, or −17 for Ce 5d. A shell may have gaps between its marks, so its centre is a mean and needn't be a level. Weight in a distant band can pull a mark far out, and the centre too.", "Densities of states are of both spins, and are converged to about 5%, except beside narrow peaks and in dips. Those at the Fermi level are averaged over about 0.1 eV, so beside a steep edge they take in its tail.", "The rest of the states lies in shells that aren't named, such as most elements' outer s, or in no orbital, as between the atoms. Most metals' empty p shells aren't projected on, so their neighbours' counts and shares take in part of that weight.", "The d shell of Ce is wide enough to take in part of the neighbours' states, so its weight in the filled states and at the Fermi level can be too high.", "These states are calculated without spin–orbit coupling, which would split Ce 4f.", "The remaining notes are on the crystal's structure and ground state.", "r²SCAN leaves the 4f electron of trivalent Ce at the Fermi level, which can make an insulator a metal. A partly filled 4f shell has several states in r²SCAN, and a calculation can end in one that is up to 0.1 eV per atom above the lowest."], "values": {"filled_shells": {"Ce 5d": {"electrons_per_atom": 3.1, "centre_eV": -2.68, "lower_mark_eV": -4.5, "upper_mark_eV": -0.7}, "Ce 4f": {"electrons_per_atom": 1.0, "centre_eV": -1.26, "lower_mark_eV": -2.9, "upper_mark_eV": -0.1}, "Ni 3d": {"electrons_per_atom": 8.8, "centre_eV": -1.97, "lower_mark_eV": -3.4, "upper_mark_eV": -0.8}}, "states_at_the_fermi_level_per_eV_per_atom": 1.26, "mean_states_per_eV_per_atom_in_ranges_from_the_fermi_level": {"−1.5 to 0 eV": 1.68, "−0.3 to 0 eV": 0.92, "0 to 0.3 eV": 0.64, "0 to 1.5 eV": 1.89}, "shares_at_the_fermi_level_percent": {"Ni 3d": 51, "Ce 4f": 18, "Ce 5d": 10, "the rest": 21}, "states_at_the_fermi_level_per_eV_per_atom_of_its_element": {"Ce 5d": 0.77, "Ce 4f": 1.36, "Ni 3d": 0.97}}, "structure": {"cell": {"a": 6.873}, "sites": [["Li", "4a", 0, 0, 0], ["Ce", "4c", 0.25, 0.25, 0.25], ["Ni", "16e", 0.6261, 0.6261, 0.6261]], "relaxed_in": "r²SCAN", "starting_structure": "a calculated one from the Alexandria database"}, "ground_state": {"method": "r²SCAN", "program": "our DFT code", "energy_above_hull_meV_per_atom": 0, "magnetic_order": "none"}, "notes_on_the_results": {"notes": ["Within 1.5 eV of the Fermi level the density of states, per eV and atom and averaged over about 0.1 eV, is highest (7.21) at +0.70 eV. It stays above half of that from +0.58 to +0.83 eV. Within 1.5 eV of the Fermi level it is lowest (0.43) at +0.20 eV."]}, "run_times": {"this_property": ["Our DFT code, r²SCAN single point with density of states (6 atoms, 9×9×9 k-mesh, 17×17×17 k-mesh for the density of states): 18 s on 4 vCPUs (AMD EPYC)."]}}